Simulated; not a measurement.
{"formula": "BaCoP", "space_group": "P2_1/c", "property": "Bader charges", "method": {"name": "r²SCAN, with Bader's analysis of the density", "program": "our DFT code", "known_error": "In our tests on over 100 crystals, our DFT code's and VASP's mean charges of an element differed by 0.01 e in the median, and by about 0.3 e at most, in perchlorates, where our DFT code's match a calculation with all the electrons."}, "notes": ["A Bader charge is not an oxidation state: in a salt it's usually smaller, and in an alloy it also counts how the atoms share the space.", "Our own script averages the atoms' charges, and gives any maximum of the density on a bond between two like atoms of a non-metal or metalloid to those atoms.", "The remaining notes are on the crystal's structure and ground state.", "r²SCAN puts the magnetic metals Cr, Fe and Co too low in energy beside many of their compounds, so one that has been made can seem unstable, most of all where that element is among its competing phases.", "r²SCAN's large moments can open a gap in a chalcogenide or pnictide of Fe, Co or Ni that is really a metal, as FeSe is, though a real gap may also be over twice as wide.", "r²SCAN can choose the wrong magnetic order, or give one to a crystal that really has none."], "structure": {"cell": {"a": 3.984, "b": 9.628, "c": 7.378, "beta": 92.33}, "sites": [["Ba", "4e", 0.2235, 0.1971, 0.0049], ["Co", "4e", 0.2391, 0.517, 0.8972], ["P", "4e", 0.2677, 0.5454, 0.1943]], "relaxed_in": "r²SCAN", "starting_structure": "a calculated one from the Alexandria database"}, "values": {"mean_charges_e": {"Ba": 1.24, "Co": -0.09, "P": -1.15}, "mean_basin_volumes_Å3": {"Ba": 27.9, "Co": 16.6, "P": 26.1}}, "ground_state": {"method": "r²SCAN", "program": "our DFT code", "energy_above_hull_meV_per_atom": 123, "magnetic_order": "antiferromagnetic"}, "notes_on_the_results": {"notes": ["The remaining notes are on the crystal's structure and ground state.", "The crystal's relaxation began in space group Pnma with 12 atoms in the primitive cell, and didn't keep that symmetry.", "Another structure of this formula, one from OQMD in space group Cmce, lies 84 meV per atom below the crystal."]}, "run_times": {"this_property": ["Our DFT code, r²SCAN single point with Bader charges (24 atoms, 160 k-points, spin-polarised): 4.8 min on 16 vCPUs (Intel Xeon)."]}}